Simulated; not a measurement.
{"formula": "TaCl4", "space_group": "C2/m", "property": "relaxed structure and ground state", "method": {"name": "r²SCAN+D3", "program": "dft", "in_general": "The crystal is relaxed with density functional theory in a plane-wave PAW code, using r²SCAN+D3, with spin. That is r²SCAN, a meta-GGA functional, with the D3(BJ) correction for dispersion forces. DFT starts from a learned potential's guess (PET-MAD or PET-OMat) where that lies near the starting structure, and from the starting structure too where the guess goes far. A few collinear magnetic orders are tried wherever a moment survives, and the relaxation keeps the starting symmetry unless such an order lowers it. All this is at 0 K, for perfectly ordered crystals, without zero-point energy, spin–orbit coupling or a Hubbard U. D3 adds an attraction between pairs of atoms, whose strength goes by their elements and their numbers of neighbours. It is used with Becke–Johnson damping and without its three-body term. D4 has one, but its pair terms differ too, since they depend on charges and have other fitted numbers. In the binding between layers, chains or molecules, that difference outweighed the triples in about half of 38 crystals that we compared. For some elements the pairs' strength can change abruptly with the number of neighbours, which put steps of up to 75 meV per atom in the energies of their measured crystals as we scaled the cells. Such steps turned up with Cr, Mn, Fe, Co, Ni, Ge, Mo, Tc, Ru, Pd, In, Sn, W, Re, Tl and Pb, though seldom with some of them."}, "structure": {"cell": {"a": 11.841, "b": 6.76, "c": 8.196, "beta": 131.65}, "sites": [["Ta", "4g", 0, 0.2185, 0], ["Cl", "4i", 0.2152, 0, 0.1812], ["Cl", "4i", 0.3134, 0, 0.8426], ["Cl", "8j", 0.0282, 0.2445, 0.3057]], "relaxed_in": "r²SCAN+D3", "starting_structure": "a measured one from the Crystallography Open Database", "before_relaxation": {"space_group": "C2/m", "cell": {"a": 11.898, "b": 6.775, "c": 8.145, "beta": 131.53}, "sites": [["Ta", "4g", 0, 0.2203, 0], ["Cl", "4i", 0.2129, 0, 0.1855], ["Cl", "4i", 0.3129, 0, 0.8363], ["Cl", "8j", 0.023, 0.2438, 0.3017]]}}, "values": {"volume_Å3_per_atom": 24.51, "density_g_per_cm3": 4.37, "formation_energy_eV_per_atom": -1.609, "band_gap_eV": 1.4, "least_direct_gap_eV": 1.43, "magnetic_order": "none"}, "measured": ["Measured at an unlisted temperature: a = 11.898 Å, b = 6.775 Å, c = 8.145 Å and β = 131.53° (Zeitschrift für Kristallographie 211, 818, 1996; COD 8103875). The relaxed volume is 0.3% smaller. In the measured cell, the relaxed fractional coordinates put every atom within 0.06 Å of its measured place."], "notes_on_the_results": {"notes": ["Relaxed TaCl₄: space group C2/m, 10 atoms in the primitive cell, 24.51 Å³ per atom, 4.37 g/cm³", "Neighbours: Ta has 6 Cl (2 at 2.30, 2 at 2.42 and 2 at 2.53 Å) and 1 Ta at 2.95 Å [TaCl₆ octahedron, angles 82 to 105°]. Cl1 has 2 Ta at 2.42 Å (75° apart). Cl2 has 2 Ta at 2.53 Å (98° apart). Cl3 has 1 Ta at 2.30 Å.", "The strongest bonds, judged by their lengths, form chains, and the shortest contact between those is Cl–Cl at 3.57 Å.", "Formation energy: −1.609 eV per atom, from bcc Ta (space group Im-3m) and Cl₂ molecules.", "Magnetism: no moments survive from a start with parallel spins.", "Band gap (r²SCAN+D3): 1.40 eV, indirect, from a point near k = (0.56, 0.22, −0.72) to Γ. The least direct gap is 1.43 eV, at Γ. Here k is in the reciprocal axes of the conventional cell."]}, "run_times": {"this_calculation": ["r²SCAN+D3 single point (10 atoms, 45 k-points, spin-polarised): 9 s on 4 vCPUs (AMD EPYC).", "r²SCAN+D3 relaxation (10 atoms, 45 k-points, 8 steps): 15 s on 4 vCPUs (Intel Xeon).", "r²SCAN+D3 relaxation (10 atoms, 180 k-points, 2 steps): 7 s on 16 vCPUs (Intel Xeon).", "r²SCAN+D3 single point with band energies, 2 runs (10 atoms, 45 k-points): 6 s (bands at 21 k-points) and 9 s (bands at 69 k-points) on 4 vCPUs (Intel Xeon).", "s-dftd3, D3 dispersion energies at several volumes (10 atoms): 1 s on 4 vCPUs (Intel Xeon).", "Together these used 4.5 vCPU-minutes."]}}